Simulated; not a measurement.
{"formula": "B6O", "space_group": "Cmcm", "property": "band gap", "method": {"name": "HSE06, without phonons or spin–orbit coupling, but for the values that name the coupling", "program": "dft", "known_error": "In our tests on 150 semiconductors to which it gave 1 to 4 eV, HSE06 missed the measured gap by 0.3 eV on average, and was up to about 1 eV too narrow in ionic ones."}, "notes": ["HSE06's band edges were sought on its k-mesh, at points where the ground state's bands lie at or near their edges, and where its own levels pointed to a narrower gap. So a place that symmetry doesn't fix is usually taken from those bands, and is only rough.", "Coordinates of k are in the reciprocal axes of the conventional cell."], "structure": {"cell": {"a": 5.372, "b": 8.749, "c": 8.704}, "sites": [["B", "8f", 0, 0.0494, 0.0834], ["B", "8f", 0, 0.2559, 0.0876], ["B", "8g", 0.1653, 0.3242, 0.25], ["B", "8g", 0.1658, 0.9875, 0.25], ["B", "16h", 0.2373, 0.3454, 0.6492], ["O", "8f", 0, 0.3403, 0.561]], "relaxed_in": "r²SCAN", "starting_structure": "a calculated one from the Open Quantum Materials Database"}, "values": {"band_gap_eV": 2.77, "gap_type": "indirect", "valence_top_at": "near k = (0, 1, 0.37)", "conduction_bottom_at": "zone-boundary point k = (0, 1, 0)", "least_direct_gap_eV": 2.97, "least_direct_gap_at": "near k = (0, 1, 0.08)", "band_gap_with_spin_orbit_eV": 2.77}, "ground_state": {"method": "r²SCAN", "program": "dft", "energy_above_hull_meV_per_atom": 0, "band_gap_eV": 2.08, "magnetic_order": "none"}, "notes_on_the_results": {"notes": ["At their nearest, the two edges' k-points lie 0.27 Å⁻¹ apart.", "Spin–orbit coupling doesn't change the gap in r²SCAN on this structure, and so is taken not to change HSE06's."]}, "run_times": {"this_property": ["HSE06 single point with band energies (28 atoms, 63 k-points, bands at 6 k-points): 19 s on 16 vCPUs (AMD EPYC).", "r²SCAN+SOC single point with band energies (28 atoms, 48 k-points, with a search for the band edges over many further k-points): 19 s on 16 vCPUs (AMD EPYC).", "Together these used 10 vCPU-minutes.", "Of these, the runs added for a study of the band edges with spin–orbit coupling (methods run: r²SCAN+SOC) used 5.1 vCPU-minutes.", "A calculation may also rest on runs that weren't added for it."]}}